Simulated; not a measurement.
{"formula": "C11H15N3O4S", "space_group": "P-1", "property": "Bader charges", "method": {"name": "r²SCAN+rVV10, with Bader's analysis of the density", "program": "our DFT code", "known_error": "In our tests on over 100 crystals, our DFT code's and VASP's mean charges of an element differed by 0.01 e in the median, and by about 0.3 e at most, in perchlorates, where our DFT code's match a calculation with all the electrons."}, "notes": ["Sites are numbered by element in the order of the structure's list, and are given only where an element's atoms differ by 0.05 e or more.", "A Bader charge is not an oxidation state: in a salt it's usually smaller, and in an alloy it also counts how the atoms share the space.", "Our own script averages the atoms' charges, and gives any maximum of the density on a bond between two like atoms of a non-metal or metalloid to those atoms.", "The remaining notes are on the crystal's structure and ground state.", "In a crystal of molecules, the gap in r²SCAN+rVV10 was typically 35 to 45% narrower than by G₀W₀ in our tests."], "values": {"mean_charges_e": {"C": 0.18, "H": 0.07, "O": -0.94, "N": -0.81, "S": 3.21}, "charges_of_unlike_sites_e": {"C1": -0.01, "C2": 0.02, "C3": -0.2, "C4": 0.02, "C5": 0.01, "C6": 0.34, "C7": 0.21, "C8": 1.25, "C9": 0.02, "C10": -0.02, "C11": 0.35, "H1": 0.12, "H2": 0.02, "H3": 0.07, "H4": 0.01, "H5": 0.05, "H6": 0.13, "H7": 0.11, "H8": 0.01, "H9": 0.06, "H10": 0.11, "H11": 0.02, "H12": 0.07, "H13": 0.12, "H14": 0.02, "H15": 0.07, "O1": -1.39, "O2": -0.49, "O3": -0.49, "O4": -1.39, "N1": -1.29, "N2": -1.52, "N3": 0.37}, "mean_basin_volumes_Å3": {"C": 9.6, "H": 6.1, "O": 16.8, "N": 11.0, "S": 5.5}}, "structure": {"cell": {"a": 6.043, "b": 10.142, "c": 11.544, "alpha": 113.57, "beta": 101.02, "gamma": 92.12}, "sites": [["C", "2i", 0.0346, 0.1122, 0.4308], ["C", "2i", 0.0053, 0.6193, 0.1924], ["C", "2i", 0.0984, 0.6375, 0.9252], ["C", "2i", 0.1591, 0.4978, 0.885], ["C", "2i", 0.125, 0.3373, 0.1085], ["C", "2i", 0.1351, 0.9884, 0.6918], ["C", "2i", 0.2266, 0.5928, 0.2269], ["C", "2i", 0.2658, 0.8942, 0.8501], ["C", "2i", 0.2896, 0.4538, 0.1853], ["C", "2i", 0.3746, 0.6751, 0.5839], ["C", "2i", 0.4555, 0.8345, 0.6718], ["H", "2i", -0.0376, 0.7288, 0.2247], ["H", "2i", 0.045, 0.8392, 0.4871], ["H", "2i", 0.0461, 0.0486, 0.7666], ["H", "2i", 0.1178, 0.1994, 0.4155], ["H", "2i", 0.1654, 0.052, 0.4573], ["H", "2i", 0.1362, 0.953, 0.8962], ["H", "2i", 0.1725, 0.2286, 0.0737], ["H", "2i", 0.2273, 0.6612, 0.507], ["H", "2i", 0.2386, 0.0661, 0.6741], ["H", "2i", 0.332, 0.4793, 0.9141], ["H", "2i", 0.3286, 0.6166, 0.6389], ["H", "2i", 0.389, 0.1541, 0.2573], ["H", "2i", 0.4639, 0.4367, 0.2118], ["H", "2i", 0.5115, 0.6259, 0.5389], ["H", "2i", 0.4912, 0.8947, 0.616], ["O", "2i", 0.1993, 0.9076, 0.0895], ["O", "2i", 0.3433, 0.837, 0.3517], ["O", "2i", 0.4032, 0.3109, 0.6651], ["O", "2i", 0.4987, 0.7445, 0.08], ["N", "2i", 0.2893, 0.9078, 0.7443], ["N", "2i", 0.3903, 0.815, 0.8972], ["N", "2i", 0.4013, 0.7149, 0.31], ["S", "2i", 0.3106, 0.7897, 0.0133]], "relaxed_in": "r²SCAN+rVV10", "starting_structure": "a measured one from the Crystallography Open Database"}, "ground_state": {"method": "r²SCAN+rVV10", "program": "our DFT code", "energy_above_hull_meV_per_atom": 306, "magnetic_order": "none"}, "notes_on_the_results": {"notes": ["The basins leave out 4% of the cell, where the density is under 0.001 electrons per bohr³.", "The remaining notes are on the crystal's structure and ground state.", "Its volume ends 8% smaller than in the measured structure from which it began. The calculation leaves out thermal and zero-point expansion."]}, "run_times": {"this_property": ["Our DFT code, r²SCAN+rVV10 single point with Bader charges (68 atoms, 72 k-points): 33 s on 16 vCPUs (AMD EPYC)."]}}